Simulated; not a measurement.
{"material": "amorphous SiO₂/largely crystalline HfO₂ with an oxide layer of 50% Ba and 50% Mg, at 10.9×10¹⁴ cations/cm²", "family": "thinner and thicker dipole layers between amorphous silica and largely crystalline hafnia", "design": {"dopant": "Ba", "codopant": "Mg", "share": 50, "cations": 12}, "added_cations_1e14_per_cm2": {"Ba": 5.44, "Mg": 5.44}, "method": "Learned potentials made this structure. NEP89 quenched the two films, and PET-MAD relaxed them, and then, with every mass set to 25 u, melted the middle of the stack at 5000 K, held it at 3200 K for 4.5 ps, cooled it to 1400 K in 9 ps and then to 100 K, and relaxed it. r²SCAN at 500 eV (PAW, Γ point, dipole correction) then relaxed it for up to 12 steps, towards 0.12 eV/Å. Atoms tagged 0 stayed where the potentials put them, and those tagged 2 moved as one body. The undoped stacks' and crystalline oxides' values were calculated beforehand in the DFT code, with the same PAW files. A threshold shift is the vacuum step of a blank, which is the same stack with a layer of HfO₂, less this stack's. The blank's layer has as many cations as this one. What HSE06 adds to the blank is taken from a blank with eight. No cell was tested for whether bonds still join the silica to the hafnia.", "check_against_measurements": "At this dose the method failed its check. With La, Al and Y, mean shifts from the blank were 0.37 V off, where predicting no shift gives 0.29, though the three came out in the measured order. From the stack with no layer, which wasn't the check's zero, they were 0.20 V off. The measured values were interpolated or scaled from other doses, and the other elements and quantities are unchecked at this one. No measured shift was compared for Ba. Measured with Mg alone, in other stacks: −0.2 V (Ritzenthaler et al., ICICDT 2015) and −0.5 V (Sato et al., VLSI Symposium 2008), both at unknown doses.", "limits": "There is no silicon channel, gate metal or fixed charge, and the layer was put at the interface by hand. The potentials have no explicit long-range electrostatics. PET-MAD's energies favour large dipoles more than r²SCAN's do, so it probably exaggerates differences between layers. The slab's free faces can set its gap. The melt's height is fixed by an assumed volume for each oxide, which the added thickness mostly repeats.", "note": "This is one small glass. Its step scatters from glass to glass by 0.6 to 1.2 V, depending on the layer, so only the mean of many is a prediction. A state's shares are as the DFT code divides it among the atoms, and another division would give other shares.", "zero_of_the_shifts": "The blank only adds HfO₂ to HfO₂, which should shift nothing, yet its vacuum step lies 0.41 ± 0.05 V from that of the stack with no layer, for an unknown cause. So the zero of these shifts is unsure by about that much, and those from the blank were mostly more negative than the measured ones.", "threshold_shift_of_all_cells_V": {"mean": -1.386, "standard_error": 0.094, "cells": 127, "mean_from_the_stack_with_no_layer": -0.976}, "r2SCAN": {"vacuum_step_hafnia_less_silica_eV": 0.65, "slab_gap_eV": 3.11, "highest_filled_state_shares": {"O": 0.96, "Si": 0.0, "Hf": 0.04, "Ba": 0.0, "Mg": 0.0}, "lowest_empty_state_shares": {"O": 0.61, "Si": 0.32, "Hf": 0.01, "Ba": 0.02, "Mg": 0.03}, "threshold_shift_V": -2.049, "largest_force_left_eV_per_angstrom": 0.078, "dopants": {"Ba": {"effective_coordination_number": 6.06, "oxygen_bond_angstrom": 2.743, "share_of_its_oxygens_on_Si": 0.35, "share_of_its_oxygens_on_Hf": 0.68}, "Mg": {"effective_coordination_number": 4.49, "oxygen_bond_angstrom": 2.034, "share_of_its_oxygens_on_Si": 0.5, "share_of_its_oxygens_on_Hf": 0.62}}, "Si_O_Si_bridges": 40, "oxygens_on_one_Si": 15, "O_O_bonds": 0}, "structure_from_the_learned_potentials": {"cell_angstrom": [10.5, 10.5, 30.0], "elements": "O Si O O O Si Si Si Si O O Si O O Si O O Si O O O Si O O O O O Si Si Si O O O O O Si O Si O Si O O O Si Si O O O Si Si O O Si O Si O O O O O O Si O O Si O O O O O O Si Hf O O Hf O Hf O Hf O O Hf O Hf O O O O O Hf Hf Hf O O Hf O O O Hf O Hf O Hf O O O O Hf Hf Hf Hf O Hf O O O Hf O O O O O Hf O Hf O O O O Hf O O O O Hf O O O O O Hf O O Ba O O Mg Mg Mg O O Ba Ba O Ba O Mg Mg Ba O O Mg O O O O Ba", "tags": "000101101000011110101101111000110100010111000001100111101000011001010111222211211122221111112221221122221111221112222112212122111112211121222211111111111111111111111111", "positions_angstrom": [[9.705, 2.914, 5.39], [5.353, 4.503, 6.801], [2.316, 9.972, 5.915], [2.504, 2.738, 11.279], [0.91, 6.389, 7.731], [7.233, 5.627, 11.678], [6.372, 1.482, 11.169], [0.956, 6.766, 6.132], [1.365, 6.548, 11.844], [6.154, 0.969, 7.997], [7.594, 1.298, 5.828], [10.492, 2.656, 8.541], [0.578, 3.699, 7.445], [5.704, 7.888, 9.797], [2.81, 3.029, 9.765], [1.894, 6.952, 10.355], [1.509, 9.871, 10.533], [9.18, 1.547, 6.167], [5.364, 0.303, 10.488], [6.654, 5.392, 6.422], [7.924, 4.898, 15.82], [0.638, 9.484, 11.893], [1.204, 1.643, 8.918], [0.199, 4.493, 15.868], [5.999, 4.938, 10.81], [5.881, 2.069, 12.543], [8.329, 4.394, 11.773], [7.882, 5.614, 7.427], [3.874, 9.891, 6.452], [2.011, 6.292, 8.916], [10.498, 5.722, 11.52], [7.868, 6.814, 10.766], [5.508, 2.968, 6.284], [2.509, 1.9, 14.321], [10.183, 0.298, 5.817], [0.75, 9.684, 6.38], [4.953, 0.424, 5.749], [7.234, 7.708, 9.5], [9.308, 1.839, 7.765], [2.54, 0.558, 15.205], [9.792, 0.501, 9.886], [3.094, 9.646, 14.429], [0.666, 5.363, 5.308], [6.073, 1.426, 6.431], [3.725, 6.947, 6.614], [9.153, 5.271, 6.583], [5.13, 4.514, 8.422], [2.382, 4.538, 9.279], [9.909, 4.179, 11.435], [10.303, 4.247, 6.124], [4.221, 5.457, 6.156], [10.126, 3.432, 9.965], [0.748, 0.098, 9.319], [8.419, 10.26, 16.119], [6.338, 4.105, 9.461], [3.804, 10.355, 8.016], [6.581, 2.587, 9.99], [2.442, 7.147, 5.678], [4.506, 8.368, 6.377], [0.769, 9.697, 8.014], [0.193, 8.203, 5.915], [8.684, 10.08, 10.619], [7.945, 9.194, 9.537], [7.91, 7.113, 8.078], [4.909, 0.551, 8.966], [1.253, 8.081, 12.503], [7.689, 4.542, 8.648], [3.952, 2.076, 9.152], [3.37, 6.848, 8.21], [9.58, 9.13, 11.582], [7.736, 0.605, 11.45], [7.361, 9.137, 15.536], [1.01, 6.534, 24.253], [1.002, 2.531, 22.685], [1.01, 5.057, 22.869], [4.508, 1.28, 24.265], [9.868, 6.484, 20.553], [4.585, 4.848, 20.394], [2.76, 5.383, 24.685], [2.368, 8.463, 19.039], [3.747, 0.552, 16.381], [3.305, 1.341, 19.481], [6.258, 3.943, 23.159], [6.26, 0.131, 24.692], [1.007, 1.276, 24.265], [8.006, 10.31, 22.871], [5.244, 4.511, 15.584], [2.754, 9.448, 20.854], [2.75, 4.292, 21.033], [9.659, 7.202, 17.75], [6.158, 7.824, 18.746], [4.55, 10.372, 20.393], [8.009, 6.532, 24.256], [4.505, 7.78, 22.678], [1.008, 10.312, 22.864], [0.666, 3.159, 17.312], [2.757, 2.573, 24.64], [8.004, 2.533, 22.68], [6.084, 6.384, 17.375], [9.396, 6.309, 16.107], [6.261, 7.822, 24.633], [8.008, 1.281, 24.264], [4.509, 10.308, 22.876], [2.758, 3.941, 23.164], [9.689, 9.549, 21.017], [0.299, 6.926, 14.821], [2.783, 8.114, 17.007], [9.774, 3.972, 21.058], [6.258, 9.194, 23.161], [9.758, 9.197, 23.15], [6.577, 4.266, 17.194], [4.266, 8.908, 15.99], [2.005, 6.646, 19.519], [4.509, 6.527, 24.26], [2.752, 7.825, 24.63], [9.751, 2.577, 24.641], [8.004, 7.782, 22.67], [0.95, 5.257, 20.538], [0.59, 9.308, 18.685], [9.76, 5.388, 24.683], [4.508, 5.056, 22.87], [4.412, 9.085, 18.817], [9.759, 7.828, 24.62], [4.289, 1.981, 17.898], [4.505, 2.529, 22.68], [2.757, 9.194, 23.156], [4.8, 3.922, 18.572], [7.849, 9.365, 18.749], [0.809, 4.248, 18.864], [6.188, 9.533, 21.047], [8.185, 5.165, 20.454], [9.76, 0.133, 24.681], [6.259, 5.381, 24.684], [6.55, 9.754, 14.29], [4.808, 6.612, 19.745], [9.334, 8.237, 19.562], [2.754, 0.131, 24.684], [6.369, 4.275, 21.05], [8.008, 5.06, 22.868], [1.011, 7.782, 22.667], [6.255, 2.574, 24.634], [9.757, 3.945, 23.164], [7.569, 7.006, 19.859], [6.359, 2.199, 16.873], [4.307, 3.999, 13.242], [2.201, 5.675, 12.884], [7.915, 7.625, 15.355], [0.67, 5.026, 14.04], [10.238, 10.328, 17.138], [6.335, 6.216, 15.078], [1.116, 10.442, 15.747], [0.07, 3.444, 12.73], [5.166, 8.445, 12.373], [0.978, 1.109, 20.455], [4.702, 7.386, 14.897], [7.608, 1.846, 14.474], [0.752, 0.133, 12.953], [1.261, 8.66, 14.624], [6.996, 0.338, 17.621], [3.29, 5.556, 16.929], [7.918, 4.293, 18.732], [6.55, 6.058, 13.05], [1.401, 1.953, 12.727], [5.758, 0.956, 19.063], [2.591, 2.883, 17.112], [10.146, 1.603, 17.913], [6.184, 9.136, 16.778], [7.928, 1.037, 20.562]]}, "structure_after_r2SCAN": {"cell_angstrom": [10.5, 10.5, 30.0], "elements": "O Si O O O Si Si Si Si O O Si O O Si O O Si O O O Si O O O O O Si Si Si O O O O O Si O Si O Si O O O Si Si O O O Si Si O O Si O Si O O O O O O Si O O Si O O O O O O Si Hf O O Hf O Hf O Hf O O Hf O Hf O O O O O Hf Hf Hf O O Hf O O O Hf O Hf O Hf O O O O Hf Hf Hf Hf O Hf O O O Hf O O O O O Hf O Hf O O O O Hf O O O O Hf O O O O O Hf O O Ba O O Mg Mg Mg O O Ba Ba O Ba O Mg Mg Ba O O Mg O O O O Ba", "tags": "000101101000011110101101111000110100010111000001100111101000011001010111222211211122221111112221221122221111221112222112212122111112211121222211111111111111111111111111", "positions_angstrom": [[9.705, 2.914, 5.39], [5.353, 4.503, 6.801], [2.316, 9.972, 5.915], [2.589, 2.798, 11.23], [0.91, 6.389, 7.731], [7.244, 5.635, 11.635], [6.406, 1.476, 11.147], [0.956, 6.766, 6.132], [1.394, 6.592, 11.847], [6.154, 0.969, 7.997], [7.594, 1.298, 5.828], [10.492, 2.656, 8.541], [0.578, 3.699, 7.445], [5.682, 7.922, 9.683], [2.874, 3.082, 9.722], [1.847, 6.979, 10.326], [1.533, 9.871, 10.539], [9.18, 1.547, 6.167], [5.362, 0.322, 10.487], [6.654, 5.392, 6.422], [8.038, 4.791, 15.481], [0.649, 9.505, 11.923], [1.204, 1.643, 8.918], [0.27, 4.27, 15.646], [6.002, 4.935, 10.788], [5.975, 2.069, 12.531], [8.349, 4.408, 11.716], [7.882, 5.614, 7.427], [3.874, 9.891, 6.452], [2.011, 6.292, 8.916], [10.523, 5.736, 11.562], [7.847, 6.826, 10.717], [5.508, 2.968, 6.284], [2.696, 1.845, 14.106], [10.183, 0.298, 5.817], [0.75, 9.684, 6.38], [4.953, 0.424, 5.749], [7.22, 7.729, 9.468], [9.308, 1.839, 7.765], [2.736, 0.508, 14.996], [9.805, 0.484, 9.854], [3.283, 9.586, 14.272], [0.666, 5.363, 5.308], [6.073, 1.426, 6.431], [3.725, 6.947, 6.614], [9.153, 5.271, 6.583], [5.13, 4.514, 8.422], [2.398, 4.566, 9.225], [9.93, 4.204, 11.402], [10.303, 4.247, 6.124], [4.221, 5.457, 6.156], [10.135, 3.471, 9.929], [0.773, 0.095, 9.328], [8.664, 10.235, 15.807], [6.343, 4.097, 9.454], [3.804, 10.355, 8.016], [6.581, 2.582, 9.961], [2.442, 7.147, 5.678], [4.506, 8.368, 6.377], [0.769, 9.697, 8.014], [0.193, 8.203, 5.915], [8.715, 10.063, 10.608], [7.945, 9.201, 9.532], [7.91, 7.113, 8.078], [4.909, 0.551, 8.966], [1.296, 8.112, 12.513], [7.689, 4.542, 8.648], [3.97, 2.089, 9.092], [3.37, 6.848, 8.21], [9.606, 9.104, 11.56], [7.788, 0.637, 11.39], [7.614, 9.102, 15.218], [1.275, 6.384, 23.889], [1.267, 2.381, 22.321], [1.275, 4.907, 22.505], [4.773, 1.13, 23.902], [10.124, 6.373, 20.267], [4.842, 4.835, 20.135], [3.025, 5.233, 24.322], [2.531, 8.352, 18.704], [3.981, 0.523, 16.137], [3.568, 1.261, 19.22], [6.522, 3.793, 22.795], [6.525, -0.019, 24.328], [1.271, 1.126, 23.901], [8.271, 10.16, 22.507], [5.318, 4.528, 15.468], [3.005, 9.304, 20.482], [3.011, 4.202, 20.68], [9.925, 7.043, 17.5], [6.44, 7.795, 18.5], [4.771, 10.236, 20.01], [8.274, 6.382, 23.892], [4.77, 7.63, 22.314], [1.273, 10.162, 22.5], [0.828, 2.999, 17.073], [3.022, 2.423, 24.276], [8.268, 2.383, 22.316], [6.409, 6.366, 17.13], [9.519, 6.175, 15.883], [6.526, 7.672, 24.269], [8.272, 1.131, 23.9], [4.774, 10.158, 22.513], [3.023, 3.791, 22.8], [9.947, 9.449, 20.686], [0.517, 6.742, 14.707], [2.752, 8.04, 16.62], [10.038, 3.843, 20.693], [6.523, 9.044, 22.797], [10.022, 9.047, 22.786], [6.77, 4.199, 16.928], [4.441, 8.912, 15.946], [2.239, 6.532, 19.175], [4.774, 6.377, 23.897], [3.017, 7.675, 24.267], [10.016, 2.427, 24.278], [8.269, 7.632, 22.307], [1.196, 5.144, 20.232], [0.783, 9.208, 18.39], [10.024, 5.238, 24.319], [4.772, 4.906, 22.506], [4.55, 8.99, 18.292], [10.024, 7.678, 24.257], [4.526, 1.948, 17.637], [4.77, 2.379, 22.316], [3.022, 9.044, 22.792], [5.022, 3.866, 18.319], [8.148, 9.282, 18.406], [1.065, 4.193, 18.521], [6.385, 9.291, 20.592], [8.449, 5.063, 20.141], [10.024, -0.017, 24.317], [6.523, 5.231, 24.32], [6.891, 9.693, 13.918], [5.042, 6.589, 19.445], [9.578, 8.11, 19.266], [3.018, -0.019, 24.32], [6.626, 4.173, 20.695], [8.273, 4.91, 22.504], [1.275, 7.632, 22.303], [6.52, 2.424, 24.271], [10.021, 3.795, 22.801], [7.83, 6.903, 19.557], [6.568, 2.156, 16.584], [4.42, 3.962, 13.21], [2.312, 5.671, 12.767], [8.158, 7.576, 15.122], [0.811, 4.909, 13.896], [10.377, 10.259, 16.914], [6.451, 6.236, 14.981], [1.335, 10.434, 15.617], [0.095, 3.4, 12.642], [5.19, 8.462, 12.364], [1.229, 0.974, 20.136], [4.865, 7.431, 14.793], [8.0, 1.832, 14.192], [0.666, 0.259, 12.854], [1.617, 8.401, 14.874], [7.258, 0.301, 17.284], [3.354, 5.443, 16.803], [8.195, 4.258, 18.384], [6.566, 6.066, 12.99], [1.481, 1.962, 12.613], [5.99, 0.813, 18.72], [2.766, 2.754, 16.877], [10.255, 1.501, 17.766], [6.442, 9.135, 16.453], [8.196, 0.905, 20.199]]}, "run_times": ["melt and quench of 2 cells with the learned potential PET-MAD, 64 runs (168 atoms): 2,081 to 5,093 s each on 4 vCPUs (AMD EPYC, Intel Xeon).", "r²SCAN relaxation, 127 runs (168 atoms): 87 to 958 s each on 16 vCPUs (AMD EPYC, Intel Xeon).", "HSE06 single point, 4 runs (168 atoms): 447 to 773 s each on 16 vCPUs (AMD EPYC, Intel Xeon)."]}